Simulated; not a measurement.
{"formula": "Ag3AmSe3", "space_group": "R-3", "property": "orbital make-up of the electronic states", "method": {"name": "r²SCAN, with Löwdin's projections of the states", "program": "our DFT code", "known_error": "In our tests on 61 crystals, our DFT code and VASP agreed within 0.05 eV on a centre and 1 point on a share nine times in ten, but another choice of orbitals often changes a share by 10 to 60% of itself, and typically moves a centre by 0.1 eV, or by 0.3 for an early metal's d and 0.7 for a metal's p."}, "notes": ["Our DFT code projects the states on free atoms' orbitals, made orthogonal by Löwdin's method, and our own script averages over energy, so counts and shares are approximate.", "A shell's centre is the mean energy of the middle 80% of its filled states, over all its element's atoms, and its marks are the means around their 10% and 90% points. Its count includes its share of the bonds, so a formally empty shell has one too.", "Energies are from the Fermi level, and states are counted down to −12 eV, or −17 for Am 6d and Se 4p. A shell may have gaps between its marks, so its centre is a mean and needn't be a level. Weight in a distant band can pull a mark far out, and the centre too.", "In reality the 5f states of Am are much changed by spin–orbit coupling and by correlation, which are left out, so their figures are only a rough guide.", "Densities of states are of both spins, and are converged to about 5%, except beside narrow peaks and in dips. Those at the Fermi level are averaged over about 0.1 eV, so beside a steep edge they take in its tail.", "The rest of the states lies in shells that aren't named, such as most elements' outer s, or in no orbital, as between the atoms. Most metals' empty p shells aren't projected on, so their neighbours' counts and shares take in part of that weight.", "The d shell of Am is wide enough to take in part of the neighbours' states, so its weight in the filled states and at the Fermi level can be too high.", "These states are calculated without spin–orbit coupling, which would split Se 4p.", "The remaining notes are on the crystal's structure and ground state.", "Nearly all the compounds of Am from which the hull is built are copies of like elements' compounds, so a missing competing phase is likelier than usual.", "A partly filled 5f shell has several states in r²SCAN, and a calculation can end in one that is up to 0.1 eV per atom above the lowest, with another gap and another ranking of the magnetic orders. In our tests against measurement, r²SCAN bound trivalent americium too weakly, by about 0.8 eV for each Am atom, and tetravalent by 0.4. So it can make americium divalent where it really isn't.", "The ground state's moments on americium are the spins alone, without the orbital moments that spin–orbit coupling brings. In trivalent americium, the usual kind, the orbital moment cancels the spin, so americium may really have no moment.", "r²SCAN puts the filled 5f levels of americium too high and the empty ones too low, which can close a gap, and then makes its magnetic order unreliable.", "r²SCAN can give a metal moments that are too large, or that the real one lacks, and can choose the wrong order."], "values": {"filled_shells": {"Ag 4d": {"electrons_per_atom": 9.8, "centre_eV": -3.96, "lower_mark_eV": -5.0, "upper_mark_eV": -2.2}, "Am 6d": {"electrons_per_atom": 2.0, "centre_eV": null, "lower_mark_eV": null, "upper_mark_eV": -1.2}, "Am 5f": {"electrons_per_atom": 6.6, "centre_eV": -0.66, "lower_mark_eV": -1.4, "upper_mark_eV": -0.2}, "Se 4p": {"electrons_per_atom": 4.7, "centre_eV": -2.91, "lower_mark_eV": -5.0, "upper_mark_eV": -0.9}}, "states_at_the_fermi_level_per_eV_per_atom": 0.45, "mean_states_per_eV_per_atom_in_ranges_from_the_fermi_level": {"−1.5 to 0 eV": 1.13, "−0.3 to 0 eV": 0.59, "0 to 0.3 eV": 0.36, "0 to 1.5 eV": 0.099}, "shares_at_the_fermi_level_percent": {"Am 5f": 58, "Se 4p": 29, "Ag 4d": 7, "Am 6d": 2, "the rest": 4}, "states_at_the_fermi_level_per_eV_per_atom_of_its_element": {"Ag 4d": 0.069, "Am 6d": 0.053, "Am 5f": 1.82, "Se 4p": 0.3}}, "structure": {"cell": {"a": 7.485, "c": 21.057}, "sites": [["Ag", "18f", 0.003, 0.344, 0.3729], ["Am", "6c", 0, 0, 0.1665], ["Se", "18f", 0.0008, 0.6658, 0.4245]], "relaxed_in": "r²SCAN", "starting_structure": "a guess, made by putting other elements into another crystal's structure, with its cell estimated from like compounds, by learned potentials and a fit to DFT's volumes"}, "ground_state": {"method": "r²SCAN", "program": "our DFT code", "energy_above_hull_meV_per_atom": 6, "magnetic_order": "ferromagnetic"}, "notes_on_the_results": {"notes": ["Part of Am 6d lies far down, among the s bands, which pull its lower mark down to −13.1 eV, and can pull its centre too, which comes out at −4.57 eV, so neither is given as a value.", "Within 1.5 eV of the Fermi level the density of states, per eV and atom and averaged over about 0.1 eV, is highest (2.17) at −0.65 eV. It stays above half of that from −0.83 to −0.43 eV. Unaveraged, it is under 0.002, as in a gap or a very light band, from about +0.63 to +1.03 eV.", "The remaining notes are on the crystal's structure and ground state.", "Spin–orbit coupling takes the ground state's density of states at the Fermi level from 0.45 to 0.55 per eV per atom."]}, "run_times": {"this_property": ["Our DFT code, r²SCAN single point with density of states (14 atoms, 6×6×6 k-mesh, 11×11×11 k-mesh for the density of states, spin-polarised): 3.2 min on 16 vCPUs (Intel Xeon)."]}}